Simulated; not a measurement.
{"film": "amorphous InGaZnO₄ (cooled at 3 K/ps)", "defect": "an oxygen vacancy", "method": "Plane-wave PAW DFT in VASP 6.6.1, with the potentials In_d, Ga_d_GW, Zn, O and H, at 450 eV, in a periodic amorphous cell of about 72 metal atoms, made self-consistent at the one k-point (¼, ¼, ¼). Each run begins with a rough one in PBEsol, which in a charged cell gives a BRMIX warning, as it starts from neutral atoms. Every run is a single point at a structure that r²SCAN relaxed in our DFT code, in a cell that a learned potential had quenched. A defect's structure is a minimum from a search about one site. It needn't be the lowest there, nor its charge the stable one. The cell has one defect for about 100 O, and a uniform background cancels any charge. Its O are matched to the perfect film's by the least movement, which also names any vacant site, and a distance from the defect is from the nearest of that site and its H. The O K edge is the absorption of X-rays by one O's 1s electron, in the dipole approximation, as the mean of three polarisations. The cell is made self-consistent, without spin, with a whole 1s electron or half of one taken from that O and from the cell, in the meta-GGA r²SCAN or LAK. With that density held, the empty levels are found at four special k-points. A line's energy is its level, plus the cost in total energy of the whole hole in the same functional, plus one constant for each method, which puts crystalline ZnO's highest peak at 537.6 eV, the median of seven published spectra, which span 1.1 eV. Lines are Gaussians, 1 eV wide at half height, and there are no vibrations or excitations of a second electron. Everything is for 528 to 548 eV. The edge is where the cross-section first reaches 0.25 Mb, the mean energy is weighted by it, and a peak is a maximum that stands out by 3% of the highest. An initial-state shift is the depth of r²SCAN's 1s level with no hole, less the mean in the perfect cell. For that, the levels of the half of the atoms that lie furthest from the defect are aligned with the perfect cell's. The O is the hydroxyl's, or at a vacancy the one within 4 Å whose level the vacancy changes most, up or down. It's compared with the O at the same site of the perfect film. A film's spectrum would be the mean over all its O. The initial-state shifts aren't corrected for the charged defect's periodic images or background. In, Ga and Zn count as bonded to O within 2.65, 2.35 and 2.5 Å, and to H within 2.45, 2.2 and 2.25, and H to O within 1.3.", "film's_making": "The film is modelled by 8 cubic, periodic and stoichiometric cells of 168 atoms, with no surface and no hydrogen of their own. A learned potential cooled each from a melt, at 3 K/ps from 1,900 to 700 K, at no pressure. r²SCAN relaxed the cells to zero pressure, though a cube keeps a shear stress of about 1 GPa, and aged them: it put a vacancy (neutral, and +2) or a proton at each O, or a hydride beside each metal atom, relaxed, undid that and relaxed again, and kept any form that was over 0.04 eV lower with no O–O or metal–metal bond. A wider search can still find lower ones. A sputtered or ALD film isn't made so, and its structure may differ.", "known_errors": "At three sites in r²SCAN with a whole hole, a 3×3×3 mesh in place of the four k-points changed the cross-section by 1% on average, and moved the edge and peaks by at most 0.1 eV, though a faint peak can come or go. No larger cell was tried, and no second code has repeated a spectrum.", "lab_check": "Six measured peaks of crystalline β-Ga₂O₃, In₂O₃ and Mg(OH)₂ were compared with our nearest ones. On the scale that we had fixed beforehand, from the highest peaks of ZnO and MgO, r²SCAN's with a whole hole were 1.0 eV off on average, or 30% of the peaks' spacing, which misses our bar of 15%. That matched different peaks of MgO, so after seeing the spectra we set the scale here on ZnO alone. On it the miss is 0.5 eV (15%) with a whole hole in either functional, which is no fresh test. Half a hole does as well on the oxides, but gives no separate first peak in the hydroxide. The heights weren't checked, and we found no measured spectrum of a film like these or of a defect.", "series": "O K edges: oxygen vacancies in amorphous InGaZnO₄ (cooled at 3 K/ps)", "cell": {"name": "cell 4, site 88", "atoms_with_no_defect": "In24 Ga24 Zn24 O96", "side_Å": 12.76, "film's_density_g/cm³": 5.88}, "charge": "+2", "metals_about_the_vacant_site_in_the_perfect_film": "InGa2", "atoms_within_4_Å_of_the_defect_or_described_below,_by_their_numbers_in_this_cell,_xyz_in_Å": "the vacant site: 0.00 0.00 0.00; O 87: -1.53 1.26 -0.14; Ga 30: -1.69 0.41 1.42; In 11: -1.52 0.12 -1.95; O 84: 1.35 -2.16 -0.54; O 135: -1.71 -1.75 -0.95; Ga 47: 2.43 -1.10 0.52; O 95: 1.52 1.87 -1.43; O 129: 1.79 -1.02 2.25; O 88: -0.84 0.57 2.96; O 96: 3.13 0.56 0.06; O 112: 1.49 2.19 1.82; Ga 35: 2.26 2.31 0.21; O 128: -0.03 -0.64 -3.37; O 165: -3.10 -0.72 1.40; O 76: -0.87 1.91 -2.93; In 2: 1.41 -2.16 -2.61; Ga 40: -3.19 -2.03 0.14; Zn 68: 2.32 0.78 2.90; Ga 26: 0.39 3.14 -2.17; Ga 34: 2.91 1.04 -2.29", "about_this_form": ["A wider search in r²SCAN has since found a lower form at this site and charge.", "The film doesn't go back once this defect is undone, so its changes include a lasting rearrangement."], "O": "atom 87", "is": "the most changed O within 4 Å", "neighbours_(and_how_many_O_each_metal_has)": "Ga at 1.79 Å (3 O), In at 2.14 Å (5 O), In at 2.25 Å (6 O)", "from_the_defect_Å": 1.99, "in_the_perfect_film": "Ga at 1.85 Å (4 O), In at 2.09 Å (6 O), In at 2.20 Å (6 O)", "moved_from_there_Å": 0.62, "initial-state_shift_in_r²SCAN_eV": 0.45, "of_which_the_change_from_the_perfect_film_eV": 1.02, "absorption_in_the_perfect_film": {"cross-section_in_Mb_at_every_0.5_eV_from_528_eV": {"r²SCAN, whole hole": "0.00 0.00 0.00 0.00 0.01 0.03 0.09 0.23 0.46 0.77 1.01 0.94 0.80 0.64 0.50 0.50 0.64 0.80 0.77 0.71 0.68 0.60 0.55 0.55 0.56 0.55 0.49 0.41 0.38 0.42 0.51 0.60 0.53 0.39 0.36 0.42 0.43 0.41 0.36 0.32 0.31", "r²SCAN, half a hole": "0.00 0.00 0.00 0.01 0.02 0.06 0.14 0.25 0.42 0.71 0.91 0.93 0.87 0.76 0.64 0.63 0.77 0.91 0.89 0.86 0.78 0.70 0.67 0.71 0.73 0.68 0.55 0.48 0.47 0.52 0.67 0.70 0.53 0.44 0.48 0.51 0.51 0.46 0.41 0.38 0.39", "LAK, whole hole": "0.00 0.00 0.00 0.00 0.01 0.03 0.10 0.24 0.47 0.77 0.98 0.91 0.78 0.63 0.49 0.51 0.64 0.78 0.73 0.67 0.65 0.59 0.55 0.54 0.54 0.53 0.48 0.40 0.38 0.41 0.50 0.57 0.50 0.37 0.36 0.41 0.42 0.40 0.35 0.31 0.30"}, "peaks_in_eV_(and_Mb)": {"r²SCAN, whole hole": "533.1 (1.02), 536.6 (0.81), 543.5 (0.60), 545.9 (0.43)", "r²SCAN, half a hole": "533.2 (0.93), 536.6 (0.92), 540.0 (0.73), 543.3 (0.72), 545.7 (0.52)", "LAK, whole hole": "533.1 (0.99), 536.6 (0.78), 543.5 (0.57), 545.9 (0.42)"}, "edge_eV": {"r²SCAN, whole hole": 531.55, "r²SCAN, half a hole": 531.51, "LAK, whole hole": 531.53}, "mean_energy_eV": {"r²SCAN, whole hole": 538.65, "r²SCAN, half a hole": 538.86, "LAK, whole hole": 538.62}}, "absorption_with_the_defect": {"cross-section_in_Mb_at_every_0.5_eV_from_528_eV": {"r²SCAN, whole hole": "0.00 0.00 0.00 0.00 0.00 0.02 0.11 0.26 0.49 0.87 1.13 1.06 0.77 0.62 0.57 0.50 0.50 0.57 0.68 0.86 0.97 0.86 0.72 0.61 0.51 0.44 0.42 0.39 0.32 0.28 0.29 0.30 0.31 0.37 0.39 0.33 0.30 0.31 0.32 0.31 0.30", "r²SCAN, half a hole": "0.00 0.00 0.00 0.00 0.00 0.03 0.09 0.22 0.45 0.75 1.10 1.18 0.94 0.80 0.68 0.57 0.58 0.65 0.79 1.00 1.12 1.05 0.95 0.82 0.67 0.60 0.58 0.49 0.41 0.39 0.37 0.36 0.41 0.46 0.41 0.36 0.37 0.36 0.34 0.33 0.33", "LAK, whole hole": "0.00 0.00 0.00 0.00 0.00 0.04 0.16 0.29 0.52 0.91 1.12 0.95 0.70 0.62 0.59 0.52 0.50 0.56 0.67 0.85 0.93 0.81 0.68 0.59 0.49 0.42 0.39 0.37 0.31 0.28 0.29 0.30 0.31 0.36 0.38 0.32 0.29 0.31 0.31 0.30 0.29"}, "peaks_in_eV_(and_Mb)": {"r²SCAN, whole hole": "533.1 (1.15), 538.0 (0.97), 544.9 (0.40)", "r²SCAN, half a hole": "533.3 (1.21), 538.0 (1.12), 544.5 (0.46)", "LAK, whole hole": "533.0 (1.12), 537.9 (0.93), 544.9 (0.38)"}, "edge_eV": {"r²SCAN, whole hole": 531.46, "r²SCAN, half a hole": 531.58, "LAK, whole hole": 531.32}, "mean_energy_eV": {"r²SCAN, whole hole": 538.14, "r²SCAN, half a hole": 538.38, "LAK, whole hole": 538.07}}, "change_from_the_perfect_film_eV": {"edge": {"r²SCAN, whole hole": -0.09, "r²SCAN, half a hole": 0.07, "LAK, whole hole": -0.21}, "mean energy": {"r²SCAN, whole hole": -0.52, "r²SCAN, half a hole": -0.47, "LAK, whole hole": -0.56}}, "run_times": ["r²SCAN ground state, with core levels and field gradients, in VASP, 2 runs (167 to 168 atoms): 639 to 926 s each on 16 vCPUs (AMD EPYC, Intel Xeon).", "r²SCAN single point with a core hole, and its absorption at that density, in VASP, 2 runs (167 to 168 atoms): 2,075 to 2,675 s each on 16 vCPUs (AMD EPYC).", "r²SCAN single point with half a core hole, and its absorption at that density, in VASP, 2 runs (167 to 168 atoms): 1,816 to 3,133 s each on 16 vCPUs (AMD EPYC, Intel Xeon).", "LAK single point with a core hole, and its absorption at that density, in VASP, 2 runs (167 to 168 atoms): 1,793 to 2,646 s each on 16 vCPUs (AMD EPYC, Intel Xeon).", "LAK ground state, with core levels and field gradients, in VASP, 2 runs (167 to 168 atoms): 609 to 670 s each on 16 vCPUs (AMD EPYC, Intel Xeon)."]}